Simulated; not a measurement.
{"formula": "LaY2Pt2AgIn3", "space_group": "Amm2", "property": "Bader charges", "method": {"name": "r²SCAN, with Bader's analysis of the density", "program": "our DFT code", "known_error": "In our tests on over 100 crystals, our DFT code's and VASP's mean charges of an element differed by 0.01 e in the median, and by about 0.3 e at most, in perchlorates, where our DFT code's match a calculation with all the electrons."}, "notes": ["A Bader charge is not an oxidation state: in a salt it's usually smaller, and in an alloy it also counts how the atoms share the space.", "Our own script averages the atoms' charges, and gives any maximum of the density on a bond between two like atoms of a non-metal or metalloid to those atoms.", "Electrons between the atoms, as in an electride, count as an atom's unless the density has a maximum there.", "The values leave out spin–orbit coupling."], "structure": {"cell": {"a": 3.906, "b": 13.532, "c": 7.802}, "sites": [["La", "2a", 0, 0, 0], ["Y", "4d", 0, 0.2069, 0.3774], ["Pt", "4e", 0.5, 0.1695, 0.0837], ["Ag", "2a", 0, 0, 0.5826], ["In", "2b", 0.5, 0, 0.3277], ["In", "4e", 0.5, 0.134, 0.7118]], "relaxed_in": "r²SCAN", "starting_structure": "a calculated one from the Open Quantum Materials Database"}, "values": {"mean_charges_e": {"La": 1.47, "Y": 1.73, "Pt": -1.79, "Ag": -0.87, "In": -0.16}, "mean_basin_volumes_Å3": {"La": 21.3, "Y": 16.0, "Pt": 29.1, "Ag": 22.8, "In": 23.9}}, "ground_state": {"method": "r²SCAN", "program": "our DFT code", "energy_above_hull_meV_per_atom": 17, "magnetic_order": "none"}, "run_times": {"this_property": ["Our DFT code, r²SCAN single point with Bader charges (9 atoms, 480 k-points): 50 s on 4 vCPUs (AMD EPYC)."]}}